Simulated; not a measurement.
{"formula": "Hg3ZrSe2Cl6", "space_group": "P2_1/c", "property": "lattice thermal conductivity", "of": {"temperature_K": 300}, "method": {"name": "the phonons' Boltzmann equation with three-phonon, four-phonon and isotope scattering, and wave-like tunnelling between branches, on forces from r²SCAN+rVV10", "program": "The DFT code, phono3py 4.13 and FourPhonon 1.3, with our own scripts for the force constants", "known_error": "Our test against measurement left out runs that failed such a check."}, "notes": ["An element's sites are numbered in the order in which the structure lists them.", "Wavevectors q are in the reciprocal axes of the conventional cell.", "The values leave out spin–orbit coupling.", "The remaining notes are on the crystal's structure and ground state.", "The gap of a halide in r²SCAN+rVV10 is typically 25 to 35% too narrow, by our tests."], "caution": "Some of these results are doubtful; see the notes after them.", "structure": {"cell": {"a": 6.549, "b": 7.509, "c": 13.154, "beta": 92.37}, "sites": [["Hg", "2a", 0, 0, 0], ["Hg", "4e", 0.0039, 0.1984, 0.264], ["Zr", "2d", 0.5, 0, 0.5], ["Se", "4e", 0.1885, 0.5394, 0.6699], ["Cl", "4e", 0.1784, 0.6468, 0.9411], ["Cl", "4e", 0.3508, 0.0564, 0.6666], ["Cl", "4e", 0.3637, 0.2148, 0.9319]], "relaxed_in": "r²SCAN+rVV10", "starting_structure": "a measured one from the Crystallography Open Database"}, "values": {"conductivity_W_per_m_K": null}, "ground_state": {"method": "r²SCAN+rVV10", "program": "dft", "energy_above_hull_meV_per_atom": 0, "magnetic_order": "none"}, "notes_on_the_results": {"notes": ["The conductivity isn't settled, since much of the heat would pass by tunnelling between modes, which this method overestimates in a crystal of weakly bound layers, chains or molecules.", "The solution itself came to 0.52 W/(m K), as a mean over directions. That and the figures below may be far off, and count as no values. The force constants were fitted to the forces in 70 randomly displaced supercells, with Born charges found by perturbation theory with r²SCAN.", "By direction, the solution came to 0.39 W/(m K) along a, 0.57 along b and 0.58 along c, and its principal values are 0.38, 0.57 and 0.59. The lowest lies 9° from the normal to b and c. The lowest isn't settled, since much of it is tunnelling between modes, which this method overestimates across weakly bound layers or chains.", "The heat capacity is 1.46 MJ/(m³ K). In displacements as large as classical thermal motion's, the cubic forces are 20% of the harmonic ones. The strongest bonds set that figure, which says little of a loosely held atom. Over all the modes, most of which carry little heat, the phonons' widths are on average 6.4% of their frequencies. Four-phonon collisions make 24% of the scattering of those that carry the heat.", "Half of the heat is carried by phonons below 17 cm⁻¹, and nine tenths below 64, in a spectrum that reaches 332 and whose widest gap runs from 192 to 222. Half is carried by free paths of over 16 nm, in modes that hold 0.43% of the heat capacity. Half is carried by phonons that are faster than 1.3 km/s, and half by those that live longer than 12 ps. These medians follow whichever modes still carry the heat, so more scattering can raise them.", "By frequency, in steps of 20 cm⁻¹ from zero, the shares of the heat are 57, 24, 8, 3, 1, 0, 0, 0 and 1%, with 5% above 180. By branch, counted from the lowest at each wavevector, the first 6 carry 28, 20, 20, 3, 2 and 1%, and the other 66 together 26%.", "These are the 8 modes with the largest shares of the heat on this mesh of 315 wavevectors, each with its number of equivalent wavevectors, its frequency, speed and lifetime, and their joint share: branch 3 at q = (0, 0, 1/5), ×2, 15 cm⁻¹, 2.7 km/s, 34 ps, 4.4%; branch 1 at q = (0, 1/7, 1/5), ×4, 10 cm⁻¹, 1.8 km/s, 35 ps, 4.2%; branch 3 at q = (0, 1/7, 0), ×2, 16 cm⁻¹, 2.3 km/s, 26 ps, 3.4%; branch 1 at q = (0, 0, 1/5), ×2, 7 cm⁻¹, 1.5 km/s, 60 ps, 2.5%; branch 3 at q = (1/9, 0, 0), ×2, 14 cm⁻¹, 2.4 km/s, 20 ps, 2.4%; branch 2 at q = (1/9, 1/7, 0), ×4, 12 cm⁻¹, 1.7 km/s, 20 ps, 2.2%; branch 3 at q = (0, 1/7, 1/5), ×4, 21 cm⁻¹, 2.0 km/s, 14 ps, 2.1%; branch 1 at q = (1/9, 1/7, 0), ×4, 9 cm⁻¹, 1.3 km/s, 33 ps, 2.0%. The modes nearest Γ also stand for the longer waves that the mesh misses, so their shares, and those of the lowest frequencies, depend on the mesh. The four-phonon rates are sampled at random, so the lifetime and share of a mode that is scattered mostly that way can be far off.", "It would be 24% higher without four-phonon scattering, the same with one isotope of each element, and the same by relaxation times. Tunnelling between modes gives 30% of it, or 0.16 W/(m K), which is left out of the shares of the heat above. Our own correction for the longest sound waves, which phono3py's mesh samples poorly, gives 12% of the conductivity. In grains of 100 nm, whose walls scatter every phonon, it is 0.44 W/(m K), or 85% as much. That includes 0.16 W/(m K) of tunnelling, which was calculated again with the walls' scattering added to the modes' widths. Of the heat in those grains, tunnelling aside, half is carried below 20 cm⁻¹ and nine tenths below 80, and the lowest three branches carry 60%. Tunnelling isn't calculated again for the mean values without four-phonon scattering and with one isotope of each element, but is held at 0.16 W/(m K).", "By the fitted force constants, the lowest optical mode at Γ is 26 cm⁻¹, with 92% of its kinetic energy on Hg (92% on Hg2); and the lowest mode of the waves that double the cell, at q = (1/2, 1/2, 1/2), is 16 cm⁻¹, with 65% of its kinetic energy on Hg (36% on Hg2 and 29% on Hg1), 17% on Se and 13% on Cl. Under 40 cm⁻¹ the fit can be off by tens of cm⁻¹, and can hide a weak instability. A mode can be low because its atoms are heavy, so these shares needn't show which atom is held most loosely.", "At 300 K its phonons are strongly damped. Heat then also shifts their frequencies, which is left out, and can change the value by a third or more.", "A separate calculation of its harmonic spectrum, by frozen waves, found no imaginary mode at its own wavevectors."]}, "run_times": {"this_property": ["Drawing of randomly displaced supercells: 2 s on 4 vCPUs (AMD EPYC).", "r²SCAN+rVV10 single point, 74 runs: from 8 s (72 atoms, 2 k-points) to 67 s (120 atoms, 6 k-points) on 16 vCPUs, summing to 27 min.", "r²SCAN DFPT permittivity and Born charges with their ground state (24 atoms, 18 k-points, further k-points of its own for the field's response): 1.7 min on 4 vCPUs (Intel Xeon 6975P-C).", "phono3py and FourPhonon, phonon Boltzmann transport with three-phonon scattering and randomly sampled four-phonon processes, after a fit of force constants to given forces (24 atoms, 315 three-phonon q-points): 9.6 min on 16 vCPUs (Intel Xeon).", "Together these used 9.8 vCPU-hours."]}}